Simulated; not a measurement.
{"formula": "IrPt2", "space_group": "P-3m1", "property": "plasma frequency and Fermi velocity", "method": {"name": "r²SCAN", "program": "The DFT code and BoltzTraP2 26.3.1", "known_error": "In our tests on 28 metals, its plasma frequencies missed the measured ones by 13% in the median and were mostly too high, most of all in the magnets Fe and FeSn, at 1.7 and 2.6 times the measured."}, "notes": ["BoltzTraP2 interpolated the bands from 1103 irreducible k-points. The sums over the Fermi surface are at 300 K, without spin–orbit coupling. The plasma frequency is Drude's, unscreened. All electrons are taken to have one mean free path λ, which isn't calculated. Correlations that make electrons heavier are left out."], "structure": {"cell": {"a": 2.773, "c": 6.719}, "sites": [["Ir", "1a", 0, 0, 0], ["Pt", "2d", "1/3", "2/3", 0.3287]], "relaxed_in": "r²SCAN", "starting_structure": "a calculated one from the Alexandria database"}, "values": {"plasma_frequency_eV": 7.68, "rms_fermi_velocity_1e5_m_per_s": 4.91, "resistivity_times_mean_free_path_1e-16_ohm_m2": 4.55, "lowest_plasma_frequency_eV": 7.29, "highest_plasma_frequency_eV": 7.86, "resistivity_times_mean_free_path_along_best_axis_1e-16_ohm_m2": 4.48, "resistivity_times_mean_free_path_along_worst_axis_1e-16_ohm_m2": 4.7}, "ground_state": {"method": "r²SCAN", "program": "dft", "energy_above_hull_meV_per_atom": 62, "magnetic_order": "none"}, "notes_on_the_results": {"notes": ["The plasma frequency is 7.86 eV in the ab plane and 7.29 along c, with a root mean square of 7.68. On their own k-mesh, these sums have 1.40 states per eV and atom at the Fermi level.", "The resistivity times λ is 4.48 × 10⁻¹⁶ Ω m² in the ab plane and 4.70 along c, with a harmonic mean of 4.55."]}, "run_times": {"this_property": ["r²SCAN single point with band energies, 5 runs (3 atoms, 1,125 k-points): from 7 s (bands at 204 k-points) to 12 s (bands at 320 k-points) on 4 vCPUs (AMD EPYC), summing to 46 s.", "BoltzTraP2, band interpolation and Boltzmann transport, 3 runs (3 atoms, 8 bands): from 13 s (449 irreducible k-points) to 21 s (1,103 irreducible k-points) on 4 vCPUs (Intel Xeon), summing to 49 s.", "Together these used 6.3 vCPU-minutes."]}}